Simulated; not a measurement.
{"formula": "Sc6IrTe2", "space_group": "P-62m", "property": "pair of antisites", "of": {"defect": "Ir and Te on each other's sites", "charge": 0}, "method": {"name": "r²SCAN supercell, relaxed in a fixed cell", "program": "dft", "known_error": "It wasn't checked against measurement; in our tests larger cells changed it by up to 0.52 eV, and may change it by more where the two atoms aren't neighbours or leave their sites."}, "notes": ["Two nearby atoms of unlike elements, from among Ir, Sc and Te, were exchanged in a ferromagnetic supercell of 54 atoms that repeats every 10.9 Å, and all atoms were relaxed in the fixed cell.", "An element's sites are numbered in the order in which the structure lists them.", "The values leave out spin–orbit coupling."], "caution": "Some of these results are doubtful; see the notes after them.", "values": {"energy_to_exchange_two_nearby_atoms_eV": 1.14}, "structure": {"cell": {"a": 7.748, "c": 3.832}, "sites": [["Sc", "3f", 0.3873, 0, 0], ["Sc", "3g", 0.7597, 0, 0.5], ["Ir", "1a", 0, 0, 0], ["Te", "2d", "1/3", "2/3", 0.5]], "relaxed_in": "r²SCAN", "starting_structure": "a calculated one from the Materials Cloud three-dimensional crystals database, as copied in the data set Massive Atomic Diversity"}, "ground_state": {"method": "r²SCAN", "program": "dft", "energy_above_hull_meV_per_atom": 8, "magnetic_order": "ferromagnetic", "kind_of_order_is_decided_in_this_method": false}, "notes_on_the_results": {"notes": ["The cheapest pair is Ir–Te (4.87 Å), whose exchange takes 1.14 eV.", "The mean distance to the atoms that were nearest to each site goes from 2.67 to 2.85 Å with Te on Ir's site (6 Sc) and from 3.05 to 2.85 Å with Ir on Te's site (9 Sc, which end at 2.73 to 3.07 Å).", "It changes the crystal's net moment by −1.45 μB. The supercell loses most of its net moment, so a lone defect's effect on the moment may be very different.", "The swap is set against the supercell relaxed without it, which lies 0.18 eV under the undistorted crystal. One Sc lies 6.8 Å away, about as far as the supercell reaches, yet its bond to one Ir, which is 4.9 Å from the defect, goes from 3.25 to 3.45 Å. So the distortion may be that of the defect and its copies together, and a lone one's may differ. A learned potential (PET-OMat) gave DFT its first guess, and found no other low minimum by pushing the atoms around this pair, leaving aside any in which it goes back. Further pairs were relaxed only with that potential, which puts Sc1–Te (3.07 Å), Ir–Sc2 (2.67 Å), Sc2–Te (3.01 Å) and Ir–Sc1 (3.00 Å) higher, though it can misrank them.", "The remaining notes are on the crystal's structure and ground state.", "The magnetic order is undecided, since the lowest states are too close to rank with confidence. DFT often gives a metal weak moments that the real one lacks, so this one's may not be real."]}, "run_times": {"this_property": ["The learned potential PET-OMat, relaxations of a supercell with an antisite pair (54 atoms, 5 defect positions): 60 s on 16 vCPUs (AMD EPYC).", "r²SCAN relaxation in a fixed cell, 4 runs (54 atoms, 3×3×3 k-mesh, spin-polarised): from 7.9 min (7 steps) to 19 min (9 steps) on 16 vCPUs (AMD EPYC), summing to 51 min.", "r²SCAN single point, 8 runs: from 4.7 min (9 atoms, 1,050 k-points, spin-polarised) to 11 min (54 atoms, 3×3×3 k-mesh, spin-polarised) on 16 vCPUs (AMD EPYC), summing to 65 min.", "r²SCAN single point, 2 runs (9 atoms, 162 k-points, spin-polarised): 46 to 64 s each on 4 vCPUs (AMD EPYC).", "Together these used 31 vCPU-hours.", "Its runs, timed or not, include those on the perfect crystal."]}}